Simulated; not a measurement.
{"formula": "NaCd4As3", "space_group": "R-3m", "property": "electric field gradients and quadrupole couplings", "method": {"name": "r²SCAN", "program": "dft", "known_error": "In our tests on 74 crystals, 83 quadrupole couplings of various elements lay typically 10% from the measured ones, and within 25% four times in five, though small ones can be far off."}, "notes": ["The gradients are for atoms at rest. Vzz is the tensor's principal value of largest size. A coupling is the size of eQVzz/h, for the isotope's tabulated quadrupole moment Q (Stone, IAEA, INDC(NDS)-0833, 2021). A site's number counts its element's sites in the structure's order."], "caution": "Some of these results are doubtful; see the notes after them.", "values": {"sites": {"Na": {"Vzz_1e21_V_per_m2": 0.01}, "Cd1": {"Vzz_1e21_V_per_m2": -7.78, "asymmetry": 0.0}, "Cd2": {"Vzz_1e21_V_per_m2": 16.5, "asymmetry": 0.0}, "As1": {"Vzz_1e21_V_per_m2": -5.8, "asymmetry": 0.0, "Vzz_axis": "along c", "isotope": "75As", "quadrupole_coupling_size_MHz": 43.7, "highest_NQR_line_MHz": 21.8}, "As2": {"Vzz_1e21_V_per_m2": 3.19, "asymmetry": 0.0, "Vzz_axis": "along c (towards a neighbouring Cd)", "isotope": "75As", "quadrupole_coupling_size_MHz": 24.0, "highest_NQR_line_MHz": 12.0}}}, "structure": {"cell": {"a": 4.474, "c": 34.004}, "sites": [["Na", "3a", 0, 0, 0], ["Cd", "6c", 0, 0, 0.2009], ["Cd", "6c", 0, 0, 0.4043], ["As", "3b", 0, 0, 0.5], ["As", "6c", 0, 0, 0.2795]], "relaxed_in": "r²SCAN", "starting_structure": "a measured one from the Crystallography Open Database"}, "ground_state": {"method": "r²SCAN", "program": "dft", "energy_above_hull_meV_per_atom": 0, "magnetic_order": "none"}, "notes_on_the_results": {"notes": ["By Löwdin's projections, As1's p orbital along the axis of Vzz holds 1.64 electrons, and the two across it 1.55 each on average; As2's p orbital along the axis of Vzz holds 1.51 electrons, and the two across it 1.56 each on average. These counts move charge from anions to cations, so they compare only between sites with like neighbours, and to about 0.03 electron. In our tests an imbalance of under 0.2 electron followed the gradient poorly.", "At Na, Cd1 and Cd2, a coarser mesh of k-points may change the gradient by up to a quarter, or by 0.04 × 10²¹ V/m² where it is small.", "At Na the asymmetry comes out as 0.00, and 23Na's coupling and highest NQR line as 0.032 and 0.016 MHz. Only Vzz is given as a value, and it shows only that the gradient is near zero, since in a metal so small a one may be mostly the k-mesh's noise.", "The remaining notes are on the crystal's structure and ground state.", "The ground state's bands, in r²SCAN, touch or overlap only slightly, and that functional can close a real gap."]}, "run_times": {"this_property": ["r²SCAN single point with electric field gradients, 2 runs (8 atoms): 12 s (1,058 k-points) and 19 s (2,700 k-points) on 16 vCPUs (AMD EPYC).", "r²SCAN single point (8 atoms, 578 k-points): 33 s on 4 vCPUs (AMD EPYC).", "Together these used 10 vCPU-minutes."]}}